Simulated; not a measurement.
{"formula": "C9H7Br2NO2", "space_group": "Cc", "property": "effective masses", "method": {"name": "r²SCAN+rVV10 without spin–orbit coupling or phonons, as the bare bands' conductivity masses, averaged over each edge's carriers at 300 K", "program": "The DFT code and BoltzTraP2 26.3.1"}, "notes": ["A carrier's mass is the harmonic mean over directions.", "The distance to the next band is the least at one k-point, among the states within 0.1 eV of the edge.", "Values are capped at 50 mₑ. A heavier mass is only rough, and the interpolation's noise can make it far too light.", "Coordinates of k are in the reciprocal axes of the conventional cell.", "The remaining notes are on the crystal's structure and ground state.", "In a crystal of molecules, the gap in r²SCAN+rVV10 was typically 35 to 45% narrower than by G₀W₀ in our tests."], "values": {"electron_mass_mₑ": 5.5, "electron_masses_by_direction_mₑ": {"along b": 2.2, "at 16° from c": 15, "at 16° from the normal to the bc plane": 40}, "electron_density_of_states_mass_mₑ": 5.2, "effective_density_of_conduction_states_at_300_K_per_cm3": 3e+20, "conduction_bottom_at": "zone-boundary point k = (1, 0, 0)", "distance_to_the_next_conduction_band_eV": 0.0, "hole_mass_mₑ": 4.8, "hole_masses_by_direction_mₑ": {"along b": 2.0, "along a": 9.0, "normal to the ab plane": "over 50"}, "hole_density_of_states_mass_mₑ": 6.6, "effective_density_of_valence_states_at_300_K_per_cm3": 4.3e+20, "valence_top_at": "zone-boundary point k = (1, 0, 0)", "distance_to_the_next_valence_band_eV": 0.0}, "structure": {"cell": {"a": 16.714, "b": 3.916, "c": 14.65, "beta": 93.69}, "sites": [["C", "4a", 0, 0.026, 0], ["C", "4a", 0.0175, 0.3593, 0.1666], ["C", "4a", 0.0748, 0.1412, 0.0333], ["C", "4a", 0.0854, 0.3107, 0.1169], ["C", "4a", 0.2054, 0.229, 0.2088], ["C", "4a", 0.3475, 0.273, 0.933], ["C", "4a", 0.351, 0.4421, 0.0209], ["C", "4a", 0.4335, 0.4245, 0.5502], ["C", "4a", 0.4419, 0.2562, 0.6347], ["H", "4a", 0.172, 0.159, 0.2676], ["H", "4a", 0.2237, -0.0011, 0.1737], ["H", "4a", 0.2574, 0.3822, 0.2309], ["H", "4a", 0.3057, 0.3548, 0.5181], ["H", "4a", 0.3309, 0.2611, 0.0719], ["H", "4a", 0.3838, 0.1361, 0.7423], ["H", "4a", 0.4942, 0.39, 0.9355], ["O", "4a", 0.1572, 0.4424, 0.1465], ["O", "4a", 0.3746, 0.2155, 0.679], ["N", "4a", 0.3457, 0.1339, 0.8634], ["Br", "4a", 0.029, 0.4204, 0.7811], ["Br", "4a", 0.1644, 0.0627, 0.9637]], "relaxed_in": "r²SCAN+rVV10", "starting_structure": "a measured one from the Crystallography Open Database"}, "ground_state": {"method": "r²SCAN+rVV10", "program": "dft", "energy_above_hull_meV_per_atom": 347, "magnetic_order": "none"}, "notes_on_the_results": {"notes": ["Holes, whose edge lies at the zone-boundary point k = (1, 0, 0): 1.96 mₑ along b, 9.04 along a and 1100 normal to the ab plane, with a harmonic mean of 4.84. Their density-of-states mass, with all bands and valleys, is 6.63 mₑ. At the edge's own wavevector, the next band lies 0.01 eV lower. Among the states within 0.1 eV of the edge, that vertical distance falls to zero."], "on_the_method": {"known_error": "We have no test on crystals of molecules or on bands as narrow as its electrons' and holes', whose masses depend strongly on the functional, and whose real carriers often hop as small polarons."}}, "run_times": {"this_property": ["r²SCAN+rVV10 single point with band energies, 4 runs (42 atoms, 24 k-points): from 18 s (bands at 43 k-points) to 62 s (bands at 320 k-points) on 16 vCPUs (AMD EPYC), summing to 2.8 min.", "BoltzTraP2, band interpolation and Boltzmann transport (42 atoms, 6 bands, 229 irreducible k-points): 3 s on 4 vCPUs (AMD EPYC).", "Together these used 46 vCPU-minutes."]}}